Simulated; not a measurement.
{"formula": "YCuAgSi2", "space_group": "I-4m2", "property": "Bader charges", "method": {"name": "r²SCAN, with Bader's analysis of the density", "program": "our DFT code", "known_error": "In our tests on over 100 crystals, our DFT code's and VASP's mean charges of an element differed by 0.01 e in the median, and by about 0.3 e at most, in perchlorates, where our DFT code's match a calculation with all the electrons."}, "notes": ["A Bader charge is not an oxidation state: in a salt it's usually smaller, and in an alloy it also counts how the atoms share the space.", "Our own script averages the atoms' charges, and gives any maximum of the density on a bond between two like atoms of a non-metal or metalloid to those atoms.", "Electrons between the atoms, as in an electride, count as an atom's unless the density has a maximum there."], "values": {"mean_charges_e": {"Y": 1.72, "Cu": -0.17, "Ag": -0.55, "Si": -0.5}, "mean_basin_volumes_Å3": {"Y": 15.5, "Cu": 14.4, "Ag": 18.8, "Si": 18.3}}, "structure": {"cell": {"a": 4.055, "c": 10.356}, "sites": [["Y", "2a", 0, 0, 0], ["Cu", "2c", 0, 0.5, 0.25], ["Ag", "2d", 0, 0.5, 0.75], ["Si", "4e", 0, 0, 0.3884]], "relaxed_in": "r²SCAN", "starting_structure": "a calculated one from the Open Quantum Materials Database"}, "ground_state": {"method": "r²SCAN", "program": "our DFT code", "energy_above_hull_meV_per_atom": 43, "magnetic_order": "none"}, "run_times": {"this_property": ["Our DFT code, r²SCAN single point with Bader charges (5 atoms, 1,125 k-points): 14 s on 4 vCPUs (AMD EPYC)."]}}